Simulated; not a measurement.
{"property": "formation energy and charge levels of a defect in a 2D semiconductor or insulator", "host": "monolayer WS₂ (2H)", "formula": "WS2", "defect": "an adatom of Lu", "symbol": "Lu_ad", "series": ["Adatoms on monolayer WS₂, with what is put in changing", "Monolayers with Lu as an adatom, with the host changing"], "method": "Plane-wave PAW DFT in our DFT code, on a free-standing monolayer that repeats only in its plane, with no symmetry and no vibrations. r²SCAN+rVV10 made 97 rough relaxations in a cell of 48 sites at one k-point, from different sites, remade bonds, random moves and net spins, and from the lowest neutral shapes among 120 relaxations in a learned potential. The search had no starts from the learned potential PET-MAD. In 3,051 other cases its starts gave a neutral form over 0.1 eV (4% of a typical gap) below the other first starts' in 1.0%, and such a form of another defect in 2.4%. That test covered only neutral states. r²SCAN+rVV10 relaxed the lowest few at each charge in the main cell of 108 sites at Γ, and HSE06, which has no dispersion here, relaxed the lowest few of those, and each charge's shape at the next. r²SCAN+rVV10 also tried HSE06's lowest. rev-vdW-DF2 relaxed only r²SCAN+rVV10's lowest, or failing that HSE06's. Each of these three functionals has its own lattice, which is held. Forces were brought under 0.025 eV/Å. The charges from −2 to +2 were tried. The screened hybrid is a single point on HSE06's structure. It is r²SCAN with a share of exact exchange that follows the sheet's calculated screening, from 7% at short range to 100% at long range. Spin–orbit coupling is only in the values that name it, which are single points with any moment along the normal. Each listed charge's lowest state in the main cell was tested by our DFT code's search for lower electronic states. A charged cell is corrected to a lone defect by our own form of the dielectric-slab correction (after Komsa and others, Phys. Rev. X 4, 031044), with r²SCAN+rVV10's static polarisabilities and the far atoms' potentials. The large cell has 243 sites.", "lab_check_and_known_error": "This kind missed its lab check for levels, sites and ionisation energies, and passed it for the type of doping. The levels were measured by tunnelling in Mo and W dichalcogenides on substrates, while these sheets are free, and are themselves uncertain by 0.1 to 0.35 eV. With spin–orbit shifts added, HSE06's one-electron levels missed 21 measured depths by 0.30 eV on average (14% of the gap, against a mark of 10%), mostly by being shallower, and ordered 87% of clearly different pairs rightly. Its charge transition levels missed 12 by 0.29 eV (15%), the screened hybrid's by 0.27 (14%), and both ordered only 55% rightly. HSE06 had the measured type of doping in 24 of 26 cases, and the site, shape or spin in 10 of 14, some of them measured on thicker crystals, and two hosts' ionisation energies missed by 3% on average. Before doubtful measurements were set aside those were 25 of 29, 10 of 15 and, for three hosts, 6%. No formation energy was checked against a measurement. In r²SCAN+rVV10, and mostly in Mo and W dichalcogenides, a cell about twice as large moved formation energies and levels by 0.02 eV on average (under 1% of the mean energy or gap), though a shallow carrier's can move by 0.2. In that functional VASP repeated 49 formation energies to 0.02 eV on average (0.7% of their mean size), and 99 levels to under 0.01 eV (0.3% of the gap). In 59 cases from across this kind, a search with three times the starts found an HSE06 state that was over 0.1 eV lower (4% of a typical gap) at 10 of 195 charges, by up to 0.85 eV, though at none in a Mo or W dichalcogenide.", "definitions": "A defect counts as named while its guests stay near their sites and no other atom leaves its own by most of a bond. Other defects of the same atoms, such as swaps, weren't searched in full. Charge transition levels are thermodynamic, between the lowest shapes and spins found at each charge, and include the weakly screened energy of charging a sheet in vacuum. Of the band gaps, only the screened hybrid's and G₀W₀'s have that energy too, so a level just beyond another method's edge (a negative depth) can be inside a free sheet's gap. The screened hybrid's depths can be a few tenths of an eV too large, as its gap is mostly wider than G₀W₀'s and lacks spin–orbit coupling. A substrate or a dielectric would narrow the gap, and make donors and acceptors shallower. A carrier spreads over the cell if its mean weight on the outer half of the atoms is over 60% of that on all. A charge that is only such a carrier isn't counted, and a method that doesn't hold a charge has no value for its levels. A defect that is positive at mid-gap acts as a donor, and one that is negative as an acceptor, while a neutral one may still be a deep trap. There two charges are given where a level lies within 0.1 eV, and a neutral defect's spread carrier counts as given up. The screening length is 2π times the in-plane polarisability. One-electron levels are Kohn–Sham eigenvalues above that method's valence band, aligned by the far atoms with no charge correction. They're among the ten bands on either side of the last filled one, less those that spread over the cell. Without spin or spin–orbit coupling each holds two electrons. HSE06's solid reservoirs have r²SCAN+rVV10's cells, which are scaled to its own minimum unless they hold layers, chains or molecules. In a limit that is rich in one of the host's elements, the monolayer sets the other's, and no further compound is considered. A method in which the monolayer is unstable against its elements has no such limits. Heights count from the bent sheet, and nearest atoms are in Å from the defect's middle, with z along the normal. Moments are Hirshfeld's. A small v is a vacancy.", "notes": ["In HSE06 and r²SCAN+rVV10 neutral Lu_ad is metastable, since the same atoms are lower as another defect, which is described at the end. No barrier between them was calculated, and no other neutral value is of that form.", "Lu_ad(-1) is counted, in r²SCAN+rVV10 and the runs that start from it, with a net spin of 2 μB.", "Lu_ad(-1) has another spin within 0.05 eV in HSE06, so its spin is undecided.", "In r²SCAN+rVV10 the level to the charge -2 lies well inside the conduction band, and isn't listed.", "The charge +3 wasn't tried, and may be stable too.", "In HSE06 the charge +2 is stable over less than 0.15 eV, which is within the method's error."], "host_values": {"lattice_constants_Å": {"HSE06": [3.159], "r²SCAN+rVV10": [3.17], "rev-vdW-DF2": [3.173]}, "bonds_in_HSE06_Å": {"W–S": [2.4]}, "band_gap_eV": {"HSE06": 2.36, "screened hybrid": 2.93, "r²SCAN+rVV10": 1.97, "rev-vdW-DF2": 1.86, "r²SCAN+rVV10 with spin–orbit coupling": 1.71, "G₀W₀ from r²SCAN, on HSE06's structure": 2.7}, "valence_band_from_the_vacuum_eV": {"HSE06": -6.11, "screened hybrid": -6.43, "r²SCAN+rVV10": -5.95, "rev-vdW-DF2": -5.93, "r²SCAN+rVV10 with spin–orbit coupling": -5.72}, "static_screening_length_in_r²SCAN+rVV10_Å": 37.7, "formation_energy_eV_per_formula_unit": {"HSE06": -2.74, "r²SCAN+rVV10": -2.55, "rev-vdW-DF2": -2.49}}, "formation_energy_when_neutral_eV": {"caution": "Some of these results are doubtful; see the notes after them.", "from hcp Lu": {"HSE06": 2.74, "r²SCAN+rVV10": 2.74, "rev-vdW-DF2": 2.39, "r²SCAN+rVV10 in the large cell": 2.76}, "notes_on_the_results": {"caution": ["At the charge 0 the same atoms were 0.6 eV lower as another defect, in HSE06, which isn't counted."]}}, "energy_released_as_the_free_neutral_atom_joins_the_sheet_eV": {"HSE06": 1.26, "r²SCAN+rVV10": 1.83, "rev-vdW-DF2": 1.8, "r²SCAN+rVV10 in the large cell": 1.81}, "charge_with_the_Fermi_level_at_mid_gap": {"HSE06": "+1", "screened hybrid": "+1", "r²SCAN+rVV10": "+1", "rev-vdW-DF2": "+1"}, "charges_stable_within_the_gap": {"HSE06": [2, 1, 0], "screened hybrid": [2, 1, 0]}, "charge_transition_levels": [{"transition": "(+2/+1)", "from_the_vacuum_eV": {"HSE06": -6.02, "screened hybrid": -5.87, "r²SCAN+rVV10": -5.96, "rev-vdW-DF2": -6.23, "r²SCAN+rVV10 with spin–orbit coupling": -5.9, "r²SCAN+rVV10 in the large cell": -5.81}, "above_the_valence_band_eV": {"HSE06": 0.1, "screened hybrid": 0.57, "r²SCAN+rVV10": 0.0, "rev-vdW-DF2": -0.3, "r²SCAN+rVV10 with spin–orbit coupling": -0.18, "r²SCAN+rVV10 in the large cell": 0.14}, "below_the_conduction_band_eV": {"HSE06": 2.26, "screened hybrid": 2.36, "r²SCAN+rVV10": 1.98, "rev-vdW-DF2": 2.16, "r²SCAN+rVV10 with spin–orbit coupling": 1.89, "r²SCAN+rVV10 in the large cell": 1.83}}, {"transition": "(+1/0)", "caution": "Some of these results are doubtful; see the notes after them.", "from_the_vacuum_eV": {"HSE06": -4.36, "screened hybrid": -4.54, "r²SCAN+rVV10": -4.59, "rev-vdW-DF2": -4.72, "r²SCAN+rVV10 with spin–orbit coupling": -4.66, "r²SCAN+rVV10 in the large cell": -4.59}, "above_the_valence_band_eV": {"HSE06": 1.75, "screened hybrid": 1.89, "r²SCAN+rVV10": 1.37, "rev-vdW-DF2": 1.21, "r²SCAN+rVV10 with spin–orbit coupling": 1.06, "r²SCAN+rVV10 in the large cell": 1.36}, "below_the_conduction_band_eV": {"HSE06": 0.61, "screened hybrid": 1.04, "r²SCAN+rVV10": 0.61, "rev-vdW-DF2": 0.66, "r²SCAN+rVV10 with spin–orbit coupling": 0.65, "r²SCAN+rVV10 in the large cell": 0.61}, "notes_on_the_results": {"caution": ["At the charge 0 the same atoms were 0.6 eV lower as another defect, in HSE06, which isn't counted."]}}, {"transition": "(0/-1)", "caution": "Some of these results are doubtful; see the notes after them.", "from_the_vacuum_eV": {"HSE06": -3.41, "screened hybrid": -3.46, "r²SCAN+rVV10": -3.6, "rev-vdW-DF2": -3.74, "r²SCAN+rVV10 with spin–orbit coupling": -3.66, "r²SCAN+rVV10 in the large cell": -3.61}, "above_the_valence_band_eV": {"HSE06": 2.71, "screened hybrid": 2.97, "r²SCAN+rVV10": 2.35, "rev-vdW-DF2": 2.19, "r²SCAN+rVV10 with spin–orbit coupling": 2.06, "r²SCAN+rVV10 in the large cell": 2.34}, "below_the_conduction_band_eV": {"HSE06": -0.35, "screened hybrid": -0.05, "r²SCAN+rVV10": -0.38, "rev-vdW-DF2": -0.33, "r²SCAN+rVV10 with spin–orbit coupling": -0.35, "r²SCAN+rVV10 in the large cell": -0.37}, "notes_on_the_results": {"caution": ["At the charge -1, r²SCAN+rVV10 has another shape or spin than HSE06, and rev-vdW-DF2 starts from that. At the charge -1 the carrier is lower when spread over the cell in HSE06, where a higher state that holds it is counted. At the charge 0 the same atoms were 0.6 eV lower as another defect, in HSE06, which isn't counted."]}}], "agreement_of_the_methods": "HSE06, r²SCAN+rVV10 and rev-vdW-DF2 agree on the sign of the formation energy from the elements, and span 0.35 eV, or 13% of the largest. HSE06, screened hybrid, r²SCAN+rVV10 and rev-vdW-DF2 agree on its charge at mid-gap. From the vacuum, the 4 functionals' (+2/+1) levels span 0.36 eV, or 15% of HSE06's gap. From the vacuum, the 4 functionals' (+1/0) levels span 0.36 eV, or 15% of HSE06's gap. From the vacuum, the 4 functionals' (0/-1) levels span 0.33 eV, or 14% of HSE06's gap.", "states": [{"charge": 2, "method": "HSE06", "net_spin_μB": 1, "structure": "One Lu lies 1.88 Å beyond the sheet's outer plane of atoms, in line with a site of W along the normal, with 3 S at 2.65 Å and 1 W at 3.40 Å.", "largest_moments_μB": ["Lu 0.69"], "Bader_charges_e": ["Lu +1.57"], "one_electron_levels_in_the_gap_eV": {"HSE06": ["0.63: up, filled, 61% on Lu, 23% on S, 16% on W", "1.71 (×2): up, empty, 49% on Lu, 29% on S, 22% on W", "2.08 (×2): up, empty, 34% on S, 34% on W, 32% on Lu", "2.16: up, empty, 68% on W, 21% on S, 11% on Lu", "1.61: down, empty, 43% on Lu, 32% on S, 25% on W", "1.92 (×2): down, empty, 39% on Lu, 33% on S, 28% on W", "2.25 (×2): down, empty, 43% on W, 41% on S, 16% on Lu"], "r²SCAN+rVV10 with spin–orbit coupling": ["0.41: filled", "1.03: empty", "1.10: empty", "1.15: empty", "1.24: empty", "1.35: empty", "1.39: empty", "1.42: empty", "1.52 (×2): empty", "1.62: empty"]}, "charge_correction_eV": 3.7, "nearest_atoms": ["Lu 0.00 0.00 3.49", "S 1.63 -0.94 1.63", "S 0.00 1.88 1.63", "S -1.63 -0.94 1.63", "W 0.00 0.00 0.10"]}, {"charge": 1, "method": "HSE06", "net_spin_μB": 0, "structure": "One Lu lies 2.16 Å beyond the sheet's outer plane of atoms, in line with a site of W along the normal, with 3 S at 2.85 Å and 1 W at 3.68 Å.", "Bader_charges_e": ["Lu +1.10"], "one_electron_levels_in_the_gap_eV": {"HSE06": ["1.05: filled, 63% on Lu, 23% on S, 15% on W", "2.34 (×2): empty, 40% on S, 38% on W, 23% on Lu"], "r²SCAN+rVV10 with spin–orbit coupling": ["0.94 (×2): filled", "1.49 (×4): empty", "1.70 (×2): empty"]}, "charge_correction_eV": 0.95, "nearest_atoms": ["Lu 0.00 0.00 3.77", "S -1.61 -0.93 1.62", "S 1.62 -0.93 1.62", "S 0.01 1.87 1.62", "W 0.01 0.00 0.08"], "next_states_found": [{"higher_by_eV": {"HSE06": 0.19}, "net_spin_μB": 0, "structure": "One Lu lies 2.26 Å beyond the sheet's outer plane of atoms, in a hollow, with 3 S at 2.91 Å."}, {"higher_by_eV": {"HSE06": 0.3}, "net_spin_μB": 2, "structure": "One Lu lies 1.90 Å beyond the sheet's outer plane of atoms, in line with a site of W along the normal, with 3 S at 2.58 and 2.67 (×2) Å and 1 W at 3.43 Å."}]}, {"charge": 0, "method": "HSE06", "net_spin_μB": 1, "structure": "One Lu lies 2.07 Å beyond the sheet's outer plane of atoms, in line with a site of W along the normal, with 3 S at 2.63 and 2.81 (×2) Å and 1 W at 3.58 Å.", "largest_moments_μB": ["Lu 0.22", "W 0.19", "W 0.19", "S 0.10"], "Bader_charges_e": ["Lu +0.99"], "one_electron_levels_in_the_gap_eV": {"HSE06": ["1.43: up, filled, 58% on Lu, 25% on S, 17% on W", "1.94: up, filled, 39% on S, 39% on W, 22% on Lu", "1.50: down, filled, 61% on Lu, 23% on S, 16% on W"], "r²SCAN+rVV10 with spin–orbit coupling": ["1.18 (×2): filled", "1.45: filled"]}, "nearest_atoms": ["Lu 0.00 0.00 3.66", "S -1.48 -0.85 1.66", "S 0.10 1.93 1.62", "S 1.72 -0.87 1.62", "W 0.11 0.07 0.08"], "next_states_found": [{"higher_by_eV": {"HSE06": 0.22}, "net_spin_μB": 3, "structure": "One Lu lies 1.84 Å beyond the sheet's outer plane of atoms, in line with a site of W along the normal, with 3 S at 2.58 Å and 1 W at 3.36 Å."}]}, {"charge": -1, "method": "HSE06", "net_spin_μB": 0, "structure": "One Lu lies 2.02 Å beyond the sheet's outer plane of atoms, in line with a site of W along the normal, with 3 S at 2.66 (×2) and 2.84 Å and 1 W at 3.54 Å.", "Bader_charges_e": ["Lu +0.92"], "one_electron_levels_in_the_gap_eV": {"HSE06": ["1.46: filled, 60% on Lu, 23% on S, 17% on W", "1.93: filled, 49% on W, 40% on S, 11% on Lu"], "r²SCAN+rVV10 with spin–orbit coupling": ["1.17: filled", "1.36: filled", "1.55 (×2): filled"]}, "charge_correction_eV": 0.81, "nearest_atoms": ["Lu 0.00 0.00 3.63", "S 0.14 1.79 1.66", "S -1.48 -1.01 1.66", "S 1.74 -1.01 1.62", "W 0.13 -0.07 0.09"], "next_states_found": [{"higher_by_eV": {"HSE06": 0.04}, "net_spin_μB": 2, "structure": "One Lu lies 1.97 Å beyond the sheet's outer plane of atoms, in line with a site of W along the normal, with 3 S at 2.65 Å and 1 W at 3.47 Å."}, {"higher_by_eV": {"HSE06": 0.24}, "net_spin_μB": 0, "structure": "One Lu lies 1.83 Å beyond the sheet's outer plane of atoms, in a hollow, with 3 S at 2.56 (×2) and 2.73 Å and 3 W at 3.65 and 3.87 (×2) Å."}]}], "lowest_neutral_shapes_of_the_search": [{"method": "r²SCAN+rVV10, roughly, in the small cell", "above_the_lowest_eV": 0.0, "net_spin_μB": 1, "structure": "One Lu lies 1.95 Å beyond the sheet's outer plane of atoms, in line with a site of W along the normal, with 3 S at 2.62 and 2.70 (×2) Å and 1 W at 3.48 Å."}, {"method": "r²SCAN+rVV10, roughly, in the small cell", "above_the_lowest_eV": 0.14, "net_spin_μB": 3, "structure": "One Lu lies 1.56 Å beyond the sheet's outer plane of atoms, in a hollow, with 3 S at 2.47 Å and 3 W at 3.58 Å."}, {"method": "r²SCAN+rVV10, roughly, in the small cell", "above_the_lowest_eV": 0.34, "net_spin_μB": 1, "structure": "One Lu lies 1.95 Å beyond the sheet's outer plane of atoms, in a hollow, with 3 S at 2.67 (×2) and 2.70 Å and 3 W at 3.91 and 4.00 (×2) Å."}], "the_same_neutral_atoms_as_another_defect": {"lower_by_eV": {"HSE06": 0.62, "r²SCAN+rVV10": 0.69}, "method": "HSE06", "net_spin_μB": 1, "structure": "One S lies 3.23 Å beyond the sheet's outer plane of atoms, leaning from its nearest atom, with 1 Lu at 2.29 Å. One Lu lies 1.10 Å outwards and 0.45 Å sideways from a site of S, with 5 S at 2.29, 2.90 (×2), 3.29 and 3.31 Å and 4 W at 3.20 (×2), 3.48 and 4.12 Å."}, "run_times": ["r²SCAN+rVV10 single point in our DFT code (48 atoms): 13 s on 4 vCPUs (AMD EPYC).", "r²SCAN+rVV10 rough relaxations of the search, up to eight in turn, in our DFT code, 18 runs (49 atoms): 190 to 8,630 s each on 4 vCPUs (AMD EPYC 9755).", "relaxations with a learned potential, and not DFT (49 atoms): 5 s on one shared H100.", "r²SCAN+rVV10 single point in our DFT code, 6 runs (108 to 109 atoms): 21 to 220 s each on 16 vCPUs (AMD EPYC, AMD EPYC 9755).", "r²SCAN+rVV10 relaxation in our DFT code, 20 runs (109 atoms): 60 to 778 s each on 16 vCPUs (AMD EPYC 9755, Intel Xeon Platinum 8375C).", "HSE06 single point in our DFT code (108 atoms): 15 s on one H200.", "HSE06 relaxation in our DFT code, 20 runs (109 atoms): 12 to 45 s each on one H100.", "r²SCAN+rVV10 search for a lower electronic state in our DFT code, 7 runs (109 atoms): 234 to 2,632 s each on 16 vCPUs (AMD EPYC 9755, Intel Xeon 6975P-C).", "HSE06 search for a lower electronic state in our DFT code, 5 runs (109 atoms): 34 to 53 s each on one H100.", "screened hybrid single point in our DFT code (108 atoms): 20 s on one H200.", "screened hybrid single point with a search for a lower electronic state in our DFT code, 4 runs (109 atoms): 34 to 102 s each on one H100.", "rev-vdW-DF2 single point in our DFT code (108 atoms): 19 s on 16 vCPUs (AMD EPYC).", "rev-vdW-DF2 relaxation with a search for a lower electronic state in our DFT code, 4 runs (109 atoms): 101 to 392 s each on 16 vCPUs (AMD EPYC 9755).", "r²SCAN+rVV10 spin–orbit single point in our DFT code (108 atoms): 9 s on one H200.", "r²SCAN+rVV10 spin–orbit single point with a search for a lower electronic state in our DFT code, 4 runs (109 atoms): 18 to 64 s each on one H100.", "r²SCAN+rVV10 single point in our DFT code (243 atoms): 12 s on one H100.", "r²SCAN+rVV10 relaxation in our DFT code, 4 runs (244 atoms): 14 to 31 s each on one H100."]}